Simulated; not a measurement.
{"material": "amorphous Si₀.₉Al₀.₁O₁.₁₉N₀.₅₁ on GaN", "family": "amorphous insulators on GaN and silicon carbide", "design": {"channel": "GaN", "host": "Si", "guest": "Al", "share": 0.1, "nitrogen": 0.3}, "what": "one periodic stack of amorphous Si₀.₉Al₀.₁O₁.₁₉N₀.₅₁ and GaN(0001), with two interfaces", "formula": "Al5Ga120H18N147O62Si43", "method": "Quenched from the melt with the learned potential PET-MAD, and partly relaxed in r²SCAN with the channel's inner planes held. The barriers use this stack's line-up, HSE06 edges for the channel, and dielectric-dependent PBE0 edges for the vibrating glass. The channel is two mirrored halves, whose backs are capped with hydrogen and face each other across a gap.", "check_against_measurements": {"summary": "Barriers for holes were compared with 18 photoemission values from three groups, mostly of simple oxides on GaN. A change of insulator within one group's values was 0.63 eV off, against 1.03 eV for predicting no change, but among the metal oxides alone it was hardly better than predicting no change. Barriers for electrons failed the same check (1.6 eV off, no better than no change), and oxynitrides, the interface's own dipole and the other properties are unchecked.", "properties": {"barrier for holes": {"bar": "missed, with an error in a change of 0.63 eV, where 0.5 was allowed and predicting no change gives 1.03", "least_change_taken_as_resolved": "0.65 eV"}}, "failed": {"barrier for electrons": "an error in a change of 1.63 eV, against a bar of 0.50 and 1.60 for predicting no change"}}, "known_limit": "Against 12 measured cases on GaN and SiC, ten of this method's conduction edges were within about 0.8 eV, as often high as low. MgO's was about 3 eV too low, and that of an oxide of Al and Ti 1.5 eV too high. So a change in the barrier for electrons between insulators was no better than predicting none.", "caveats": ["By our own rule, a cell is partly crystallised if its cations' strongest Bragg peak is over half a perfect crystal's. Glassy ones have 0.15 to 0.4 of it, and some lie between.", "The hybrid's gaps of these glasses can miss those of real films by about 2 eV either way. Silica's is 9.9 eV against a measured 8.9 (Afanas'ev and Stesmans, 2000), and MgO's barriers on GaN are 2.3 eV for holes and 0.1 for electrons, against a measured 1.2 and 2.8 (Supardan and colleagues, 2019)."], "against_photoemission": "This very pair wasn't compared. In the check's SiO₂ on GaN, the barrier for holes is within 0.1 eV of the median of 2 series of measurements (whose values span 1.2 eV). Nitrogen moves the valence edge, and this design may miss by another amount.", "quench_ps": 13.8, "partly_crystallised": false, "strongest_bragg_peak_of_the_cations": 0.198, "barriers_ev": {"electrons": 2.356, "holes": 1.594}, "r2scan_gap_at_one_k_point_ev": 1.5, "largest_force_left_ev_angstrom": 0.072, "structure_from_learned_potential": {"lattice_angstrom": [[9.567, 5.524, 0.0], [-9.567, 5.524, 0.0], [0.0, 0.0, 46.666]], "sites_fractional": [["Ga", 0.0031, 0.4993, 0.5992], ["Ga", 0.1684, 0.8301, 0.6047], ["Ga", 0.003, 0.9993, 0.601], ["Ga", 0.1736, 0.3422, 0.6022], ["Ga", 0.3363, 0.6732, 0.6028], ["Ga", 0.347, 0.169, 0.6031], ["Ga", 0.5023, 0.5005, 0.6026], ["Ga", 0.6732, 0.8382, 0.5936], ["Ga", 0.518, 0.0095, 0.6003], ["Ga", 0.6847, 0.3371, 0.5972], ["Ga", 0.8349, 0.6673, 0.6015], ["Ga", 0.8428, 0.172, 0.6027], ["N", 0.1728, 0.6696, 0.5876], ["N", 0.3393, 0.9982, 0.5903], ["N", 0.1764, 0.1706, 0.5908], ["N", 0.3405, 0.5085, 0.5886], ["N", 0.5031, 0.8339, 0.587], ["N", 0.5075, 0.3347, 0.5876], ["N", 0.6689, 0.6681, 0.5877], ["N", 0.8393, 0.0063, 0.5866], ["N", 0.6797, 0.1683, 0.5847], ["N", 0.8422, 0.5083, 0.5847], ["N", 0.0063, 0.8356, 0.5881], ["N", 0.0042, 0.3328, 0.5868], ["Ga", 0.1675, 0.6675, 0.5459], ["Ga", 0.3331, 0.9992, 0.5468], ["Ga", 0.1687, 0.1679, 0.5467], ["Ga", 0.3344, 0.5017, 0.5463], ["Ga", 0.4982, 0.8328, 0.5448], ["Ga", 0.5005, 0.3331, 0.5458], ["Ga", 0.667, 0.6645, 0.5451], ["Ga", 0.8356, 0.0033, 0.5445], ["Ga", 0.6685, 0.1667, 0.5443], ["Ga", 0.8348, 0.5014, 0.5444], ["Ga", 0.0012, 0.833, 0.5462], ["Ga", 0.9999, 0.333, 0.5454], ["N", 0.0, 0.5, 0.5319], ["N", 0.1667, 0.8333, 0.5319], ["N", 0.0, 0.0, 0.5319], ["N", 0.1667, 0.3333, 0.5319], ["N", 0.3333, 0.6667, 0.5319], ["N", 0.3333, 0.1667, 0.5319], ["N", 0.5, 0.5, 0.5319], ["N", 0.6667, 0.8333, 0.5319], ["N", 0.5, 0.0, 0.5319], ["N", 0.6667, 0.3333, 0.5319], ["N", 0.8333, 0.6667, 0.5319], ["N", 0.8333, 0.1667, 0.5319], ["Ga", 0.0, 0.5, 0.4899], ["Ga", 0.1667, 0.8333, 0.4899], ["Ga", 0.0, 0.0, 0.4899], ["Ga", 0.1667, 0.3333, 0.4899], ["Ga", 0.3333, 0.6667, 0.4899], ["Ga", 0.3333, 0.1667, 0.4899], ["Ga", 0.5, 0.5, 0.4899], ["Ga", 0.6667, 0.8333, 0.4899], ["Ga", 0.5, 0.0, 0.4899], ["Ga", 0.6667, 0.3333, 0.4899], ["Ga", 0.8333, 0.6667, 0.4899], ["Ga", 0.8333, 0.1667, 0.4899], ["N", 0.1667, 0.6667, 0.4762], ["N", 0.3333, 1.0, 0.4762], ["N", 0.1667, 0.1667, 0.4762], ["N", 0.3333, 0.5, 0.4762], ["N", 0.5, 0.8333, 0.4762], ["N", 0.5, 0.3333, 0.4762], ["N", 0.6667, 0.6667, 0.4762], ["N", 0.8333, 1.0, 0.4762], ["N", 0.6667, 0.1667, 0.4762], ["N", 0.8333, 0.5, 0.4762], ["N", 0.0, 0.8333, 0.4762], ["N", 1.0, 0.3333, 0.4762], ["Ga", 0.1667, 0.6667, 0.4343], ["Ga", 0.3333, 1.0, 0.4343], ["Ga", 0.1667, 0.1667, 0.4343], ["Ga", 0.3333, 0.5, 0.4343], ["Ga", 0.5, 0.8333, 0.4343], ["Ga", 0.5, 0.3333, 0.4343], ["Ga", 0.6667, 0.6667, 0.4343], ["Ga", 0.8333, 1.0, 0.4343], ["Ga", 0.6667, 0.1667, 0.4343], ["Ga", 0.8333, 0.5, 0.4343], ["Ga", 0.0, 0.8333, 0.4343], ["Ga", 1.0, 0.3333, 0.4343], ["N", 0.0, 0.5, 0.4206], ["N", 0.1667, 0.8333, 0.4206], ["N", 0.0, 0.0, 0.4206], ["N", 0.1667, 0.3333, 0.4206], ["N", 0.3333, 0.6667, 0.4206], ["N", 0.3333, 0.1667, 0.4206], ["N", 0.5, 0.5, 0.4206], ["N", 0.6667, 0.8333, 0.4206], ["N", 0.5, 0.0, 0.4206], ["N", 0.6667, 0.3333, 0.4206], ["N", 0.8333, 0.6667, 0.4206], ["N", 0.8333, 0.1667, 0.4206], ["Ga", 0.0, 0.5, 0.3786], ["Ga", 0.1667, 0.8333, 0.3786], ["Ga", 0.0, 0.0, 0.3786], ["Ga", 0.1667, 0.3333, 0.3786], ["Ga", 0.3333, 0.6667, 0.3786], ["Ga", 0.3333, 0.1667, 0.3786], ["Ga", 0.5, 0.5, 0.3786], ["Ga", 0.6667, 0.8333, 0.3786], ["Ga", 0.5, 0.0, 0.3786], ["Ga", 0.6667, 0.3333, 0.3786], ["Ga", 0.8333, 0.6667, 0.3786], ["Ga", 0.8333, 0.1667, 0.3786], ["N", 0.1667, 0.6667, 0.3649], ["N", 0.3333, 1.0, 0.3649], ["N", 0.1667, 0.1667, 0.3649], ["N", 0.3333, 0.5, 0.3649], ["N", 0.5, 0.8333, 0.3649], ["N", 0.5, 0.3333, 0.3649], ["N", 0.6667, 0.6667, 0.3649], ["N", 0.8333, 1.0, 0.3649], ["N", 0.6667, 0.1667, 0.3649], ["N", 0.8333, 0.5, 0.3649], ["N", 0.0, 0.8333, 0.3649], ["N", 1.0, 0.3333, 0.3649], ["H", 0.3333, 1.0, 0.343], ["H", 0.1667, 0.1667, 0.343], ["H", 0.3333, 0.5, 0.343], ["H", 0.5, 0.8333, 0.343], ["H", 0.6667, 0.6667, 0.343], ["H", 0.6667, 0.1667, 0.343], ["H", 0.8333, 0.5, 0.343], ["H", 0.0, 0.8333, 0.343], ["H", 1.0, 0.3333, 0.343], ["Ga", 0.0108, 0.498, 0.9964], ["Ga", 0.1638, 0.828, 0.0006], ["Ga", 0.9973, 0.9952, 0.9987], ["Ga", 0.167, 0.3297, 0.9967], ["Ga", 0.3368, 0.6584, 0.9973], ["Ga", 0.3271, 0.1672, 0.0033], ["Ga", 0.5199, 0.5043, 0.0004], ["Ga", 0.6675, 0.8336, 0.0011], ["Ga", 0.4945, 0.0051, 0.0026], ["Ga", 0.6779, 0.3387, 0.9989], ["Ga", 0.8175, 0.6551, 0.0004], ["Ga", 0.838, 0.164, 0.0026], ["N", 0.1724, 0.664, 0.0122], ["N", 0.3278, 0.9977, 0.0158], ["N", 0.1576, 0.1639, 0.0143], ["N", 0.3405, 0.4931, 0.0122], ["N", 0.4979, 0.8359, 0.0113], ["N", 0.5052, 0.3285, 0.0132], ["N", 0.6664, 0.6757, 0.0179], ["N", 0.8331, 0.9959, 0.0147], ["N", 0.6677, 0.1667, 0.0134], ["N", 0.8436, 0.4991, 0.0124], ["N", 0.9931, 0.8243, 0.0124], ["N", 0.0042, 0.334, 0.0136], ["Ga", 0.1672, 0.6655, 0.0546], ["Ga", 0.3322, 0.9994, 0.0568], ["Ga", 0.164, 0.1669, 0.0556], ["Ga", 0.3341, 0.4983, 0.0544], ["Ga", 0.4993, 0.8324, 0.055], ["Ga", 0.5013, 0.3333, 0.0555], ["Ga", 0.6667, 0.6678, 0.0576], ["Ga", 0.8335, 0.9987, 0.056], ["Ga", 0.6671, 0.1674, 0.0558], ["Ga", 0.8358, 0.4999, 0.0548], ["Ga", 0.9987, 0.8323, 0.0548], ["Ga", 0.002, 0.3348, 0.0551], ["N", 0.0, 0.5, 0.0694], ["N", 0.1667, 0.8333, 0.0694], ["N", 0.0, 0.0, 0.0694], ["N", 0.1667, 0.3333, 0.0694], ["N", 0.3333, 0.6667, 0.0694], ["N", 0.3333, 0.1667, 0.0694], ["N", 0.5, 0.5, 0.0694], ["N", 0.6667, 0.8333, 0.0694], ["N", 0.5, 0.0, 0.0694], ["N", 0.6667, 0.3333, 0.0694], ["N", 0.8333, 0.6667, 0.0694], ["N", 0.8333, 0.1667, 0.0694], ["Ga", 0.0, 0.5, 0.1113], ["Ga", 0.1667, 0.8333, 0.1113], ["Ga", 0.0, 0.0, 0.1113], ["Ga", 0.1667, 0.3333, 0.1113], ["Ga", 0.3333, 0.6667, 0.1113], ["Ga", 0.3333, 0.1667, 0.1113], ["Ga", 0.5, 0.5, 0.1113], ["Ga", 0.6667, 0.8333, 0.1113], ["Ga", 0.5, 0.0, 0.1113], ["Ga", 0.6667, 0.3333, 0.1113], ["Ga", 0.8333, 0.6667, 0.1113], ["Ga", 0.8333, 0.1667, 0.1113], ["N", 0.1667, 0.6667, 0.125], ["N", 0.3333, 1.0, 0.125], ["N", 0.1667, 0.1667, 0.125], ["N", 0.3333, 0.5, 0.125], ["N", 0.5, 0.8333, 0.125], ["N", 0.5, 0.3333, 0.125], ["N", 0.6667, 0.6667, 0.125], ["N", 0.8333, 1.0, 0.125], ["N", 0.6667, 0.1667, 0.125], ["N", 0.8333, 0.5, 0.125], ["N", 0.0, 0.8333, 0.125], ["N", 1.0, 0.3333, 0.125], ["Ga", 0.1667, 0.6667, 0.167], ["Ga", 0.3333, 1.0, 0.167], ["Ga", 0.1667, 0.1667, 0.167], ["Ga", 0.3333, 0.5, 0.167], ["Ga", 0.5, 0.8333, 0.167], ["Ga", 0.5, 0.3333, 0.167], ["Ga", 0.6667, 0.6667, 0.167], ["Ga", 0.8333, 1.0, 0.167], ["Ga", 0.6667, 0.1667, 0.167], ["Ga", 0.8333, 0.5, 0.167], ["Ga", 0.0, 0.8333, 0.167], ["Ga", 1.0, 0.3333, 0.167], ["N", 0.0, 0.5, 0.1807], ["N", 0.1667, 0.8333, 0.1807], ["N", 0.0, 0.0, 0.1807], ["N", 0.1667, 0.3333, 0.1807], ["N", 0.3333, 0.6667, 0.1807], ["N", 0.3333, 0.1667, 0.1807], ["N", 0.5, 0.5, 0.1807], ["N", 0.6667, 0.8333, 0.1807], ["N", 0.5, 0.0, 0.1807], ["N", 0.6667, 0.3333, 0.1807], ["N", 0.8333, 0.6667, 0.1807], ["N", 0.8333, 0.1667, 0.1807], ["Ga", 0.0, 0.5, 0.2226], ["Ga", 0.1667, 0.8333, 0.2226], ["Ga", 0.0, 0.0, 0.2226], ["Ga", 0.1667, 0.3333, 0.2226], ["Ga", 0.3333, 0.6667, 0.2226], ["Ga", 0.3333, 0.1667, 0.2226], ["Ga", 0.5, 0.5, 0.2226], ["Ga", 0.6667, 0.8333, 0.2226], ["Ga", 0.5, 0.0, 0.2226], ["Ga", 0.6667, 0.3333, 0.2226], ["Ga", 0.8333, 0.6667, 0.2226], ["Ga", 0.8333, 0.1667, 0.2226], ["N", 0.1667, 0.6667, 0.2363], ["N", 0.3333, 1.0, 0.2363], ["N", 0.1667, 0.1667, 0.2363], ["N", 0.3333, 0.5, 0.2363], ["N", 0.5, 0.8333, 0.2363], ["N", 0.5, 0.3333, 0.2363], ["N", 0.6667, 0.6667, 0.2363], ["N", 0.8333, 1.0, 0.2363], ["N", 0.6667, 0.1667, 0.2363], ["N", 0.8333, 0.5, 0.2363], ["N", 0.0, 0.8333, 0.2363], ["N", 1.0, 0.3333, 0.2363], ["H", 0.3333, 1.0, 0.2582], ["H", 0.1667, 0.1667, 0.2582], ["H", 0.3333, 0.5, 0.2582], ["H", 0.5, 0.8333, 0.2582], ["H", 0.6667, 0.6667, 0.2582], ["H", 0.6667, 0.1667, 0.2582], ["H", 0.8333, 0.5, 0.2582], ["H", 0.0, 0.8333, 0.2582], ["H", 1.0, 0.3333, 0.2582], ["Si", 0.6612, 0.6546, 0.9471], ["Si", 0.4102, 0.1044, 0.6756], ["O", 0.1292, 0.667, 0.83], ["O", 0.6591, 0.6827, 0.6794], ["O", 0.6562, 0.7951, 0.7267], ["O", 0.1912, 0.8599, 0.962], ["Si", 0.4741, 0.1378, 0.8227], ["Si", 0.7738, 0.4843, 0.872], ["O", 0.5206, 0.008, 0.7616], ["Al", 0.0759, 0.7549, 0.855], ["Si", 0.9871, 0.9661, 0.7489], ["N", 0.836, 0.1308, 0.8635], ["Si", 0.3829, 0.8999, 0.7809], ["Al", 0.5737, 0.3492, 0.6502], ["N", 0.1306, 0.7859, 0.6453], ["O", 0.0377, 0.9358, 0.9076], ["N", 0.2347, 0.4944, 0.9095], ["O", 0.9388, 0.9723, 0.6377], ["O", 0.8125, 0.711, 0.8144], ["Si", 0.2864, 0.6762, 0.8274], ["N", 0.2289, 0.2777, 0.732], ["O", 0.3868, 0.2593, 0.7771], ["Si", 0.2229, 0.6657, 0.7354], ["Si", 0.924, 0.0659, 0.6619], ["Si", 0.9921, 0.508, 0.7078], ["O", 0.209, 0.113, 0.8733], ["O", 0.8592, 0.0016, 0.7556], ["N", 0.5033, 0.4671, 0.6416], ["Si", 0.7859, 0.9621, 0.8777], ["N", 0.6013, 0.0217, 0.6376], ["Si", 0.6442, 0.035, 0.8501], ["Si", 0.1024, 0.4116, 0.9367], ["N", 0.2512, 0.3618, 0.8485], ["Si", 0.2574, 0.4132, 0.814], ["Si", 0.0218, 0.4802, 0.8272], ["N", 0.6156, 0.2266, 0.8002], ["O", 0.8081, 0.7333, 0.9293], ["O", 0.9634, 0.9656, 0.9602], ["O", 0.9394, 0.6128, 0.686], ["Si", 0.9153, 0.8988, 0.9298], ["O", 0.149, 0.3243, 0.9574], ["Si", 0.9787, 0.6337, 0.65], ["N", 0.6544, 0.0917, 0.9239], ["O", 0.177, 0.2876, 0.791], ["N", 0.6186, 0.4423, 0.6881], ["N", 0.491, 0.4965, 0.7474], ["Si", 0.9102, 0.8638, 0.83], ["Al", 0.7786, 0.6112, 0.6766], ["O", 0.6833, 0.4733, 0.8432], ["O", 0.7822, 0.3392, 0.8745], ["Si", 0.5339, 0.3837, 0.7633], ["O", 0.8487, 0.1373, 0.9643], ["Al", 0.8716, 0.112, 0.822], ["O", 0.8734, 0.7973, 0.7532], ["Si", 0.7977, 0.3123, 0.7972], ["O", 0.4615, 0.0607, 0.9617], ["Si", 0.0577, 0.3273, 0.665], ["O", 0.1725, 0.5052, 0.8099], ["O", 0.6527, 0.8011, 0.9593], ["Si", 0.9072, 0.3029, 0.8803], ["O", 0.4259, 0.3523, 0.8854], ["O", 0.5247, 0.2829, 0.9286], ["O", 0.4118, 0.1783, 0.6439], ["O", 0.9203, 0.2872, 0.8126], ["O", 0.8136, 0.9597, 0.6852], ["Si", 0.4632, 0.6081, 0.7693], ["O", 0.6567, 0.4838, 0.7858], ["O", 0.9265, 0.9977, 0.8128], ["O", 0.784, 0.2486, 0.7646], ["O", 0.3418, 0.6172, 0.9597], ["Si", 0.6713, 0.8258, 0.6936], ["O", 0.0401, 0.4892, 0.9572], ["N", 0.5763, 0.2817, 0.7417], ["O", 0.3588, 0.7501, 0.6424], ["Si", 0.3427, 0.4574, 0.7276], ["O", 0.3091, 0.0367, 0.9179], ["Si", 0.2248, 0.4899, 0.872], ["O", 0.4063, 0.5302, 0.8003], ["O", 0.9996, 0.5097, 0.638], ["O", 0.279, 0.1408, 0.9656], ["Si", 0.3918, 0.6098, 0.9275], ["O", 0.0524, 0.0028, 0.7169], ["Si", 0.7617, 0.5453, 0.8133], ["Si", 0.812, 0.213, 0.9399], ["Si", 0.6124, 0.1773, 0.7644], ["Si", 0.5165, 0.5141, 0.6755], ["O", 0.1246, 0.0505, 0.7686], ["Si", 0.5787, 0.1799, 0.9394], ["Si", 0.2371, 0.7777, 0.6702], ["O", 0.3864, 0.7842, 0.8029], ["O", 0.6203, 0.9059, 0.8707], ["Si", 0.7429, 0.8328, 0.7562], ["N", 0.9461, 0.3023, 0.916], ["O", 0.3832, 0.4905, 0.6936], ["O", 0.0552, 0.8728, 0.8347], ["O", 0.3046, 0.1379, 0.6941], ["N", 0.3746, 0.94, 0.6742], ["N", 0.5939, 0.1902, 0.6842], ["N", 0.5128, 0.548, 0.9272], ["Si", 0.2926, 0.0165, 0.952], ["O", 0.5401, 0.8326, 0.6828], ["O", 0.2715, 0.8033, 0.7566], ["Si", 0.1901, 0.9849, 0.8934], ["O", 0.3618, 0.0024, 0.8032], ["O", 0.8037, 0.9514, 0.9126], ["O", 0.8201, 0.4019, 0.7138], ["O", 0.201, 0.8616, 0.8785], ["N", 0.0793, 0.1854, 0.677], ["O", 0.6113, 0.7504, 0.7775], ["Si", 0.2302, 0.2177, 0.7671], ["Si", 0.3222, 0.2616, 0.8601], ["N", 0.0443, 0.4091, 0.6921], ["N", 0.8379, 0.6446, 0.6406], ["Si", 0.5331, 0.4175, 0.9115], ["O", 0.6912, 0.4933, 0.8991], ["O", 0.1674, 0.3939, 0.6388], ["N", 0.8737, 0.1905, 0.6489], ["N", 0.0468, 0.4277, 0.8612], ["O", 0.4028, 0.2239, 0.835], ["N", 0.7088, 0.3217, 0.6361], ["N", 0.1996, 0.6859, 0.6998], ["O", 0.479, 0.7704, 0.9167], ["O", 0.0544, 0.5572, 0.7409], ["O", 0.6886, 0.0239, 0.8178], ["Si", 0.4844, 0.894, 0.6583], ["Al", 0.6275, 0.9093, 0.93], ["O", 0.839, 0.8719, 0.8608], ["Si", 0.7031, 0.1869, 0.6537], ["N", 0.3384, 0.6412, 0.8566], ["Si", 0.6562, 0.3294, 0.7085], ["O", 0.5296, 0.0838, 0.8503], ["O", 0.7259, 0.2906, 0.9573], ["N", 0.6714, 0.5511, 0.9718], ["Si", 0.1682, 0.1559, 0.7036], ["N", 0.3295, 0.5922, 0.7451], ["N", 0.881, 0.4817, 0.8095], ["O", 0.9251, 0.6174, 0.8687]]}, "structure_after_r2scan": {"lattice_angstrom": [[9.567, 5.524, 0.0], [-9.567, 5.524, 0.0], [0.0, 0.0, 46.666]], "sites_fractional": [["Ga", 0.0008, 0.4993, 0.5989], ["Ga", 0.1637, 0.8268, 0.6058], ["Ga", 0.9988, 0.9991, 0.6017], ["Ga", 0.1694, 0.3422, 0.6027], ["Ga", 0.3361, 0.6738, 0.6012], ["Ga", 0.3421, 0.1691, 0.603], ["Ga", 0.4977, 0.5019, 0.603], ["Ga", 0.67, 0.8395, 0.5942], ["Ga", 0.5146, 0.0083, 0.6001], ["Ga", 0.681, 0.3379, 0.5979], ["Ga", 0.8305, 0.6664, 0.6024], ["Ga", 0.839, 0.1722, 0.603], ["N", 0.1691, 0.6695, 0.5875], ["N", 0.3349, 0.9973, 0.5907], ["N", 0.1719, 0.1703, 0.5908], ["N", 0.336, 0.5062, 0.5881], ["N", 0.5029, 0.8368, 0.5855], ["N", 0.5041, 0.336, 0.5879], ["N", 0.666, 0.6689, 0.5879], ["N", 0.8371, 0.007, 0.5867], ["N", 0.677, 0.1698, 0.585], ["N", 0.839, 0.5084, 0.585], ["N", 0.0026, 0.8349, 0.5889], ["N", 0.0012, 0.3326, 0.5868], ["Ga", 0.1669, 0.6677, 0.5459], ["Ga", 0.3323, 0.9987, 0.547], ["Ga", 0.1679, 0.1678, 0.5469], ["Ga", 0.3337, 0.501, 0.5462], ["Ga", 0.4988, 0.8334, 0.5443], ["Ga", 0.5003, 0.3335, 0.5461], ["Ga", 0.6667, 0.6649, 0.5454], ["Ga", 0.8352, 0.0032, 0.5448], ["Ga", 0.6686, 0.167, 0.5445], ["Ga", 0.8343, 0.5014, 0.5446], ["Ga", 0.0008, 0.8329, 0.5468], ["Ga", 0.9995, 0.3327, 0.5455], ["N", 0.0, 0.5, 0.5319], ["N", 0.1667, 0.8333, 0.5319], ["N", 0.0, 0.0, 0.5319], ["N", 0.1667, 0.3333, 0.5319], ["N", 0.3333, 0.6667, 0.5319], ["N", 0.3333, 0.1667, 0.5319], ["N", 0.5, 0.5, 0.5319], ["N", 0.6667, 0.8333, 0.5319], ["N", 0.5, 0.0, 0.5319], ["N", 0.6667, 0.3333, 0.5319], ["N", 0.8333, 0.6667, 0.5319], ["N", 0.8333, 0.1667, 0.5319], ["Ga", 0.0, 0.5, 0.4899], ["Ga", 0.1667, 0.8333, 0.4899], ["Ga", 0.0, 0.0, 0.4899], ["Ga", 0.1667, 0.3333, 0.4899], ["Ga", 0.3333, 0.6667, 0.4899], ["Ga", 0.3333, 0.1667, 0.4899], ["Ga", 0.5, 0.5, 0.4899], ["Ga", 0.6667, 0.8333, 0.4899], ["Ga", 0.5, 0.0, 0.4899], ["Ga", 0.6667, 0.3333, 0.4899], ["Ga", 0.8333, 0.6667, 0.4899], ["Ga", 0.8333, 0.1667, 0.4899], ["N", 0.1667, 0.6667, 0.4762], ["N", 0.3333, 1.0, 0.4762], ["N", 0.1667, 0.1667, 0.4762], ["N", 0.3333, 0.5, 0.4762], ["N", 0.5, 0.8333, 0.4762], ["N", 0.5, 0.3333, 0.4762], ["N", 0.6667, 0.6667, 0.4762], ["N", 0.8333, 1.0, 0.4762], ["N", 0.6667, 0.1667, 0.4762], ["N", 0.8333, 0.5, 0.4762], ["N", 0.0, 0.8333, 0.4762], ["N", 1.0, 0.3333, 0.4762], ["Ga", 0.1667, 0.6667, 0.4343], ["Ga", 0.3333, 1.0, 0.4343], ["Ga", 0.1667, 0.1667, 0.4343], ["Ga", 0.3333, 0.5, 0.4343], ["Ga", 0.5, 0.8333, 0.4343], ["Ga", 0.5, 0.3333, 0.4343], ["Ga", 0.6667, 0.6667, 0.4343], ["Ga", 0.8333, 1.0, 0.4343], ["Ga", 0.6667, 0.1667, 0.4343], ["Ga", 0.8333, 0.5, 0.4343], ["Ga", 0.0, 0.8333, 0.4343], ["Ga", 1.0, 0.3333, 0.4343], ["N", 0.0, 0.5, 0.4206], ["N", 0.1667, 0.8333, 0.4206], ["N", 0.0, 0.0, 0.4206], ["N", 0.1667, 0.3333, 0.4206], ["N", 0.3333, 0.6667, 0.4206], ["N", 0.3333, 0.1667, 0.4206], ["N", 0.5, 0.5, 0.4206], ["N", 0.6667, 0.8333, 0.4206], ["N", 0.5, 0.0, 0.4206], ["N", 0.6667, 0.3333, 0.4206], ["N", 0.8333, 0.6667, 0.4206], ["N", 0.8333, 0.1667, 0.4206], ["Ga", 0.0, 0.5, 0.3786], ["Ga", 0.1667, 0.8333, 0.3786], ["Ga", 0.0, 0.0, 0.3786], ["Ga", 0.1667, 0.3333, 0.3786], ["Ga", 0.3333, 0.6667, 0.3786], ["Ga", 0.3333, 0.1667, 0.3786], ["Ga", 0.5, 0.5, 0.3786], ["Ga", 0.6667, 0.8333, 0.3786], ["Ga", 0.5, 0.0, 0.3786], ["Ga", 0.6667, 0.3333, 0.3786], ["Ga", 0.8333, 0.6667, 0.3786], ["Ga", 0.8333, 0.1667, 0.3786], ["N", 0.1667, 0.6667, 0.3649], ["N", 0.3333, 1.0, 0.3649], ["N", 0.1667, 0.1667, 0.3649], ["N", 0.3333, 0.5, 0.3649], ["N", 0.5, 0.8333, 0.3649], ["N", 0.5, 0.3333, 0.3649], ["N", 0.6667, 0.6667, 0.3649], ["N", 0.8333, 1.0, 0.3649], ["N", 0.6667, 0.1667, 0.3649], ["N", 0.8333, 0.5, 0.3649], ["N", 0.0, 0.8333, 0.3649], ["N", 1.0, 0.3333, 0.3649], ["H", 0.3333, 1.0, 0.343], ["H", 0.1667, 0.1667, 0.343], ["H", 0.3333, 0.5, 0.343], ["H", 0.5, 0.8333, 0.343], ["H", 0.6667, 0.6667, 0.343], ["H", 0.6667, 0.1667, 0.343], ["H", 0.8333, 0.5, 0.343], ["H", 0.0, 0.8333, 0.343], ["H", 1.0, 0.3333, 0.343], ["Ga", 0.0047, 0.4969, 0.9969], ["Ga", 0.1597, 0.8256, 0.001], ["Ga", 0.9943, 0.9949, 0.9986], ["Ga", 0.1624, 0.3299, 0.9967], ["Ga", 0.3319, 0.6581, 0.9977], ["Ga", 0.3213, 0.1647, 0.003], ["Ga", 0.5167, 0.5048, 0.0002], ["Ga", 0.6639, 0.8337, 0.0009], ["Ga", 0.4905, 0.0042, 0.0029], ["Ga", 0.6728, 0.3357, 0.9989], ["Ga", 0.813, 0.6557, 0.9999], ["Ga", 0.8345, 0.1633, 0.0027], ["N", 0.1678, 0.6621, 0.0127], ["N", 0.3241, 0.9968, 0.0159], ["N", 0.1539, 0.1646, 0.0144], ["N", 0.3374, 0.4932, 0.0119], ["N", 0.4942, 0.8351, 0.0115], ["N", 0.5005, 0.3274, 0.0127], ["N", 0.663, 0.676, 0.018], ["N", 0.8301, 0.9955, 0.0146], ["N", 0.6641, 0.1655, 0.0137], ["N", 0.8378, 0.4987, 0.0123], ["N", 0.9903, 0.8243, 0.0124], ["N", 0.0, 0.3331, 0.0138], ["Ga", 0.1667, 0.6653, 0.0548], ["Ga", 0.3316, 0.9993, 0.0568], ["Ga", 0.1634, 0.167, 0.0556], ["Ga", 0.3338, 0.4982, 0.0542], ["Ga", 0.499, 0.8324, 0.055], ["Ga", 0.5006, 0.333, 0.0553], ["Ga", 0.6665, 0.668, 0.0576], ["Ga", 0.8331, 0.9985, 0.0559], ["Ga", 0.6667, 0.1672, 0.0558], ["Ga", 0.8351, 0.5001, 0.0548], ["Ga", 0.9979, 0.8322, 0.0547], ["Ga", 0.0014, 0.3345, 0.0552], ["N", 0.0, 0.5, 0.0694], ["N", 0.1667, 0.8333, 0.0694], ["N", 0.0, 0.0, 0.0694], ["N", 0.1667, 0.3333, 0.0694], ["N", 0.3333, 0.6667, 0.0694], ["N", 0.3333, 0.1667, 0.0694], ["N", 0.5, 0.5, 0.0694], ["N", 0.6667, 0.8333, 0.0694], ["N", 0.5, 0.0, 0.0694], ["N", 0.6667, 0.3333, 0.0694], ["N", 0.8333, 0.6667, 0.0694], ["N", 0.8333, 0.1667, 0.0694], ["Ga", 0.0, 0.5, 0.1113], ["Ga", 0.1667, 0.8333, 0.1113], ["Ga", 0.0, 0.0, 0.1113], ["Ga", 0.1667, 0.3333, 0.1113], ["Ga", 0.3333, 0.6667, 0.1113], ["Ga", 0.3333, 0.1667, 0.1113], ["Ga", 0.5, 0.5, 0.1113], ["Ga", 0.6667, 0.8333, 0.1113], ["Ga", 0.5, 0.0, 0.1113], ["Ga", 0.6667, 0.3333, 0.1113], ["Ga", 0.8333, 0.6667, 0.1113], ["Ga", 0.8333, 0.1667, 0.1113], ["N", 0.1667, 0.6667, 0.125], ["N", 0.3333, 1.0, 0.125], ["N", 0.1667, 0.1667, 0.125], ["N", 0.3333, 0.5, 0.125], ["N", 0.5, 0.8333, 0.125], ["N", 0.5, 0.3333, 0.125], ["N", 0.6667, 0.6667, 0.125], ["N", 0.8333, 1.0, 0.125], ["N", 0.6667, 0.1667, 0.125], ["N", 0.8333, 0.5, 0.125], ["N", 0.0, 0.8333, 0.125], ["N", 1.0, 0.3333, 0.125], ["Ga", 0.1667, 0.6667, 0.167], ["Ga", 0.3333, 1.0, 0.167], ["Ga", 0.1667, 0.1667, 0.167], ["Ga", 0.3333, 0.5, 0.167], ["Ga", 0.5, 0.8333, 0.167], ["Ga", 0.5, 0.3333, 0.167], ["Ga", 0.6667, 0.6667, 0.167], ["Ga", 0.8333, 1.0, 0.167], ["Ga", 0.6667, 0.1667, 0.167], ["Ga", 0.8333, 0.5, 0.167], ["Ga", 0.0, 0.8333, 0.167], ["Ga", 1.0, 0.3333, 0.167], ["N", 0.0, 0.5, 0.1807], ["N", 0.1667, 0.8333, 0.1807], ["N", 0.0, 0.0, 0.1807], ["N", 0.1667, 0.3333, 0.1807], ["N", 0.3333, 0.6667, 0.1807], ["N", 0.3333, 0.1667, 0.1807], ["N", 0.5, 0.5, 0.1807], ["N", 0.6667, 0.8333, 0.1807], ["N", 0.5, 0.0, 0.1807], ["N", 0.6667, 0.3333, 0.1807], ["N", 0.8333, 0.6667, 0.1807], ["N", 0.8333, 0.1667, 0.1807], ["Ga", 0.0, 0.5, 0.2226], ["Ga", 0.1667, 0.8333, 0.2226], ["Ga", 0.0, 0.0, 0.2226], ["Ga", 0.1667, 0.3333, 0.2226], ["Ga", 0.3333, 0.6667, 0.2226], ["Ga", 0.3333, 0.1667, 0.2226], ["Ga", 0.5, 0.5, 0.2226], ["Ga", 0.6667, 0.8333, 0.2226], ["Ga", 0.5, 0.0, 0.2226], ["Ga", 0.6667, 0.3333, 0.2226], ["Ga", 0.8333, 0.6667, 0.2226], ["Ga", 0.8333, 0.1667, 0.2226], ["N", 0.1667, 0.6667, 0.2363], ["N", 0.3333, 1.0, 0.2363], ["N", 0.1667, 0.1667, 0.2363], ["N", 0.3333, 0.5, 0.2363], ["N", 0.5, 0.8333, 0.2363], ["N", 0.5, 0.3333, 0.2363], ["N", 0.6667, 0.6667, 0.2363], ["N", 0.8333, 1.0, 0.2363], ["N", 0.6667, 0.1667, 0.2363], ["N", 0.8333, 0.5, 0.2363], ["N", 0.0, 0.8333, 0.2363], ["N", 1.0, 0.3333, 0.2363], ["H", 0.3333, 1.0, 0.2582], ["H", 0.1667, 0.1667, 0.2582], ["H", 0.3333, 0.5, 0.2582], ["H", 0.5, 0.8333, 0.2582], ["H", 0.6667, 0.6667, 0.2582], ["H", 0.6667, 0.1667, 0.2582], ["H", 0.8333, 0.5, 0.2582], ["H", 0.0, 0.8333, 0.2582], ["H", 1.0, 0.3333, 0.2582], ["Si", 0.6468, 0.6551, 0.9467], ["Si", 0.3941, 0.1047, 0.6745], ["O", 0.1092, 0.6652, 0.8309], ["O", 0.6473, 0.6826, 0.682], ["O", 0.6331, 0.8074, 0.7271], ["O", 0.185, 0.8491, 0.9621], ["Si", 0.454, 0.1377, 0.8238], ["Si", 0.7531, 0.482, 0.8724], ["O", 0.4909, 0.004, 0.7628], ["Al", 0.0536, 0.7535, 0.8551], ["Si", 0.9658, 0.9674, 0.7494], ["N", 0.816, 0.1303, 0.8638], ["Si", 0.3569, 0.8974, 0.7832], ["Al", 0.5608, 0.352, 0.6505], ["N", 0.1133, 0.7727, 0.6466], ["O", 0.0235, 0.9369, 0.9084], ["N", 0.2167, 0.4915, 0.9099], ["O", 0.9314, 0.973, 0.6384], ["O", 0.7885, 0.7081, 0.8153], ["Si", 0.2666, 0.6752, 0.8286], ["N", 0.2118, 0.2764, 0.7323], ["O", 0.3658, 0.2599, 0.7781], ["Si", 0.2016, 0.6667, 0.7377], ["Si", 0.911, 0.0653, 0.6622], ["Si", 0.9592, 0.4841, 0.7092], ["O", 0.1923, 0.1128, 0.8742], ["O", 0.8399, 0.0059, 0.7564], ["N", 0.4967, 0.4747, 0.6423], ["Si", 0.7687, 0.9629, 0.8779], ["N", 0.5913, 0.0187, 0.6376], ["Si", 0.6243, 0.0334, 0.8506], ["Si", 0.0861, 0.4071, 0.9369], ["N", 0.2319, 0.3604, 0.8488], ["Si", 0.2389, 0.4128, 0.8143], ["Si", 0.0016, 0.4782, 0.8276], ["N", 0.5936, 0.2249, 0.8011], ["O", 0.7878, 0.7342, 0.9273], ["O", 0.9434, 0.9547, 0.9609], ["O", 0.9231, 0.5981, 0.6872], ["Si", 0.8977, 0.8983, 0.9296], ["O", 0.1356, 0.3215, 0.9577], ["Si", 0.9628, 0.6184, 0.6509], ["N", 0.6381, 0.0905, 0.9241], ["O", 0.1564, 0.2882, 0.7912], ["N", 0.6027, 0.4405, 0.689], ["N", 0.4715, 0.4972, 0.7479], ["Si", 0.888, 0.8615, 0.8303], ["Al", 0.7653, 0.6077, 0.6776], ["O", 0.6621, 0.4697, 0.8436], ["O", 0.7633, 0.3382, 0.8752], ["Si", 0.5124, 0.383, 0.7639], ["O", 0.8309, 0.1333, 0.9643], ["Al", 0.8506, 0.1116, 0.8222], ["O", 0.8488, 0.7987, 0.753], ["Si", 0.7755, 0.3104, 0.7976], ["O", 0.4496, 0.0598, 0.9621], ["Si", 0.0454, 0.3284, 0.6653], ["O", 0.154, 0.5053, 0.8105], ["O", 0.6383, 0.8011, 0.9592], ["Si", 0.8887, 0.3018, 0.8806], ["O", 0.4043, 0.3518, 0.8865], ["O", 0.5047, 0.2796, 0.9296], ["O", 0.3965, 0.1861, 0.6439], ["O", 0.8991, 0.2868, 0.813], ["O", 0.7963, 0.9587, 0.6848], ["Si", 0.4432, 0.6081, 0.7699], ["O", 0.6355, 0.4817, 0.7863], ["O", 0.9033, 0.9954, 0.8133], ["O", 0.7584, 0.2431, 0.7653], ["O", 0.3233, 0.6167, 0.9599], ["Si", 0.6524, 0.8277, 0.6937], ["O", 0.0221, 0.4813, 0.9579], ["N", 0.5519, 0.2779, 0.7424], ["O", 0.3672, 0.7427, 0.6379], ["Si", 0.3228, 0.4577, 0.7281], ["O", 0.2938, 0.0301, 0.918], ["Si", 0.2056, 0.4874, 0.8723], ["O", 0.3881, 0.531, 0.801], ["O", 0.9824, 0.4966, 0.6376], ["O", 0.2559, 0.1234, 0.9663], ["Si", 0.3737, 0.6072, 0.9279], ["O", 0.0335, 0.0016, 0.7175], ["Si", 0.7403, 0.5433, 0.8137], ["Si", 0.7958, 0.2104, 0.9399], ["Si", 0.5865, 0.1734, 0.7654], ["Si", 0.5024, 0.5157, 0.6765], ["O", 0.103, 0.0499, 0.7693], ["Si", 0.5629, 0.1786, 0.9393], ["Si", 0.2112, 0.7968, 0.6757], ["O", 0.3705, 0.7886, 0.8055], ["O", 0.6023, 0.9051, 0.8713], ["Si", 0.7205, 0.8375, 0.7563], ["N", 0.9294, 0.2995, 0.9162], ["O", 0.3676, 0.4901, 0.6941], ["O", 0.0335, 0.8709, 0.8346], ["O", 0.2844, 0.1288, 0.6941], ["N", 0.3588, 0.943, 0.6685], ["N", 0.573, 0.185, 0.6844], ["N", 0.494, 0.5442, 0.9286], ["Si", 0.2793, 0.0066, 0.9519], ["O", 0.5209, 0.831, 0.682], ["O", 0.2365, 0.7914, 0.7616], ["Si", 0.1739, 0.9836, 0.8937], ["O", 0.3381, 0.0026, 0.805], ["O", 0.7895, 0.9557, 0.9129], ["O", 0.7928, 0.3816, 0.7147], ["O", 0.1805, 0.859, 0.8783], ["N", 0.0633, 0.1849, 0.6779], ["O", 0.5903, 0.7524, 0.7779], ["Si", 0.2095, 0.2171, 0.7675], ["Si", 0.3033, 0.262, 0.8608], ["N", 0.0384, 0.4177, 0.6919], ["N", 0.8243, 0.6349, 0.6416], ["Si", 0.5132, 0.4145, 0.9122], ["O", 0.6706, 0.4893, 0.8997], ["O", 0.1567, 0.3888, 0.6392], ["N", 0.862, 0.1906, 0.6493], ["N", 0.0274, 0.4262, 0.8616], ["O", 0.3858, 0.226, 0.8362], ["N", 0.6917, 0.3174, 0.6369], ["N", 0.2131, 0.7225, 0.7044], ["O", 0.4627, 0.7673, 0.9169], ["O", 0.0314, 0.5529, 0.7402], ["O", 0.6681, 0.0246, 0.8182], ["Si", 0.4644, 0.883, 0.6557], ["Al", 0.6102, 0.908, 0.9298], ["O", 0.8215, 0.8711, 0.8617], ["Si", 0.6869, 0.182, 0.6538], ["N", 0.3189, 0.639, 0.8576], ["Si", 0.6301, 0.3205, 0.7091], ["O", 0.5098, 0.0825, 0.8514], ["O", 0.7104, 0.2892, 0.9573], ["N", 0.6664, 0.5568, 0.9713], ["Si", 0.1517, 0.1537, 0.7041], ["N", 0.307, 0.5895, 0.7463], ["N", 0.8602, 0.4802, 0.8098], ["O", 0.9035, 0.616, 0.8688]]}, "definitions": "The barrier for holes is the channel's valence edge less the insulator's, and that for electrons is the insulator's conduction edge less the channel's. By our own rule, the glass's valence edge passes over one filled level for every 20 anions, which in oxides usually puts it 0.2 to 0.7 eV under the highest, and with nitrogen can put it further. Its conduction edge passes over up to as many empty levels that are spread over fewer than ten atoms.", "run_times": ["r²SCAN and HSE06 on the channel's crystal (4 atoms): 11 s on 16 vCPUs (Intel Xeon).", "melt, quench and vibrations of the glass with PET-MAD, 6 runs (121 atoms): 1,968 to 2,342 s each on 4 vCPUs (AMD EPYC).", "r²SCAN relaxation of the glass in the DFT code, 6 runs (121 atoms): 79 to 375 s each on 16 vCPUs (AMD EPYC, Intel Xeon).", "levels of the glass in the DFT code, once with HSE06 and twice with dielectric-dependent PBE0, 6 runs (121 atoms): 205 to 461 s each on 16 vCPUs (AMD EPYC, Intel Xeon).", "melt and quench of the insulator on the channel with PET-MAD, 10 runs (305 atoms): 994 to 2,190 s each on 16 vCPUs (AMD EPYC, Intel Xeon).", "r²SCAN relaxation of the stack in the DFT code, 10 runs (395 atoms): 376 to 1,124 s each on 16 vCPUs (AMD EPYC, Intel Xeon)."]}